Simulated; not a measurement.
{"formula": "Rb3TlOs2O8", "space_group": "P-3m1", "property": "effective masses", "method": {"name": "r²SCAN without spin–orbit coupling or phonons, as the bare bands' conductivity masses, averaged over each edge's carriers at 300 K", "program": "The DFT code and BoltzTraP2 26.3.1"}, "notes": ["A carrier's mass is the harmonic mean over directions.", "The distance to the next band is the least at one k-point, among the states within 0.1 eV of the edge.", "The masses are averaged over magnetic domains.", "Spin–orbit coupling on its heavy atoms can change the masses markedly.", "The moments are held in their order, which a real crystal may have lost at 300 K. Another order, even of nearly the same energy, can halve or double a heavy mass.", "The remaining notes are on the crystal's structure and ground state.", "With spin–orbit coupling a gap in r²SCAN is usually too narrow, so it needn't be nearer the real one than the gap without.", "The magnetic orders were compared without spin–orbit coupling, which is strong on Os, and can change which is lowest.", "r²SCAN can choose the wrong magnetic order, or give one to a crystal that really has none."], "caution": "Some of these results are doubtful; see the notes after them.", "structure": {"cell": {"a": 6.288, "c": 8.256}, "sites": [["Rb", "1a", 0, 0, 0], ["Rb", "2d", "1/3", "2/3", 0.3472], ["Tl", "1b", 0, 0, 0.5], ["Os", "2d", "1/3", "2/3", 0.8071], ["O", "2d", "1/3", "2/3", 0.0208], ["O", "6i", 0.1819, 0.8181, 0.7188]], "relaxed_in": "r²SCAN", "starting_structure": "a calculated one from the Alexandria database"}, "values": {"electron_mass_mₑ": 6.4, "electron_masses_by_direction_mₑ": {"in the ab plane": 6.7, "along c": 5.8}, "electron_density_of_states_mass_mₑ": 8.9, "effective_density_of_conduction_states_at_300_K_per_cm3": 6.7e+20, "distance_to_the_next_conduction_band_of_its_spin_eV": 0.01, "hole_mass_mₑ": 28, "hole_masses_by_direction_mₑ": {"in the ab plane": 26, "along c": 35}, "hole_density_of_states_mass_mₑ": 18, "effective_density_of_valence_states_at_300_K_per_cm3": 1.9e+21, "distance_to_the_next_valence_band_of_its_spin_eV": 0.0}, "ground_state": {"method": "r²SCAN", "program": "dft", "energy_above_hull_meV_per_atom": 79, "magnetic_order": "antiferromagnetic"}, "notes_on_the_results": {"notes": ["HSE06 puts a band edge in another valley, so the masses may differ from these.", "The gap of these bands, 1.20 eV, is well under HSE06's, 2.36, so their edges may be other states than the real ones, or have other shapes.", "The magnetic cell is twice as large as the crystal's primitive cell. That folds the bands, so the next band can be the same one, brought from another wavevector.", "The remaining notes are on the crystal's structure and ground state.", "Without a U, the gap in r²SCAN of a compound with moments on an open d shell can be several times too narrow."], "on_the_method": {"known_error": "We have no test on magnets or on bands as narrow as its electrons' and holes', whose masses depend strongly on the functional, and whose real carriers often hop as small polarons."}}, "run_times": {"this_property": ["r²SCAN single point with band energies, 6 runs (28 atoms, 72 k-points, spin-polarised): from 15 s (bands at 7 k-points) to 3.6 min (bands at 320 k-points) on 16 vCPUs, summing to 8.2 min.", "BoltzTraP2, band interpolation and Boltzmann transport (28 atoms, 16 bands, 242 irreducible k-points): 6 s on 4 vCPUs (AMD EPYC).", "Together these used 2.2 vCPU-hours."]}}